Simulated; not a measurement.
{"formula": "LiSrScS3", "space_group": "P2_1/m", "property": "orbital make-up of the electronic states", "method": {"name": "r²SCAN, with Löwdin's projections of the states", "program": "our DFT code", "known_error": "In our tests on 61 crystals, our DFT code and VASP agreed within 0.05 eV on a centre and 1 point on a share nine times in ten, but another choice of orbitals often changes a share by 10 to 60% of itself, and typically moves a centre by 0.1 eV, or by 0.3 for an early metal's d and 0.7 for a metal's p."}, "notes": ["Our DFT code projects the states on free atoms' orbitals, made orthogonal by Löwdin's method, and our own script averages over energy, so counts and shares are approximate.", "A shell's centre is the mean energy of the middle 80% of its filled states, over all its element's atoms, and its marks are the means around their 10% and 90% points. Its count includes its share of the bonds, so a formally empty shell has one too.", "Energies are from the valence-band top, and states are counted down to −17 eV. A shell may have gaps between its marks, so its centre is a mean and needn't be a level. Weight in a distant band can pull a mark far out, and the centre too.", "The shares of the highest filled and the lowest empty state are means over any states that are degenerate with them. Those within 0.3 eV can differ, since a flatter band nearby can outweigh that state.", "The rest of the states lies in shells that aren't named, such as most elements' outer s, or in no orbital, as between the atoms. Most metals' empty p shells aren't projected on, so their neighbours' counts and shares take in part of that weight.", "The empty d shell of Sr is projected on for the shares, and not for the counts.", "The d shells of Sr and Sc are wide enough to take in part of the neighbours' states, so their weight in the filled states can be too high.", "The remaining notes are on the crystal's structure and ground state.", "The gap in r²SCAN is typically 20 to 30% too narrow, by our tests."], "values": {"filled_shells": {"Sc 3d": {"electrons_per_atom": 1.6, "centre_eV": null, "lower_mark_eV": null, "upper_mark_eV": -1.2}, "S 3p": {"electrons_per_atom": 5.1, "centre_eV": -1.87, "lower_mark_eV": -3.3, "upper_mark_eV": -0.7}}, "shares_within_0.3_eV_of_the_valence_band_top_percent": {"S 3p": 94, "Sr 4d": 2, "Sc 3d": 2, "the rest": 2}, "shares_within_0.3_eV_of_the_conduction_band_bottom_percent": {"Sc 3d": 67, "Sr 4d": 21, "S 3p": 5, "the rest": 6}, "shares_of_the_highest_filled_state_percent": {"S 3p": 97, "Sr 4d": 1, "Sc 3d": 1, "the rest": 2}, "shares_of_the_lowest_empty_state_percent": {"Sc 3d": 64, "Sr 4d": 26, "S 3p": 3, "the rest": 7}}, "structure": {"cell": {"a": 7.999, "b": 3.876, "c": 8.516, "beta": 105.54}, "sites": [["Li", "2e", 0.088, 0.25, 0.0914], ["Sr", "2e", 0.2012, 0.25, 0.743], ["Sc", "2e", 0.6721, 0.25, 0.6583], ["S", "2e", 0.1153, 0.25, 0.369], ["S", "2e", 0.5495, 0.25, 0.3424], ["S", "2e", 0.7779, 0.25, 0.9726]], "relaxed_in": "r²SCAN", "starting_structure": "a calculated one from the Open Quantum Materials Database"}, "ground_state": {"method": "r²SCAN", "program": "our DFT code", "energy_above_hull_meV_per_atom": 64, "magnetic_order": "none"}, "notes_on_the_results": {"notes": ["Part of Sc 3d lies far down, among the s bands, which pull its lower mark down to −8.8 eV, and can pull its centre too, which comes out at −2.53 eV, so neither is given as a value."]}, "run_times": {"this_property": ["Our DFT code, r²SCAN single point with density of states, 2 runs (12 atoms, 84 k-points, 784-point k-mesh for the density of states): 13 to 31 s each on 16 vCPUs.", "Of these, the runs added for the analysis of the shells (methods run: r²SCAN) used 8.3 vCPU-minutes.", "Of these, the runs added for the analysis of the band edges (methods run: r²SCAN) used 3.5 vCPU-minutes.", "A calculation may also rest on runs that weren't added for it."]}}